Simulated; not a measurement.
{"formula": "Ca2LaSbO6", "space_group": "P2_1/c", "property": "Mössbauer parameters", "of": {"nucleus": "121Sb"}, "method": {"name": "r²SCAN", "program": "dft", "known_error": "In our tests its isomer shifts missed 16 measured ones by 0.5 mm/s on average, and its quadrupole couplings missed 83 measured ones of various elements, three of them Sb's, by 10% in the median."}, "notes": ["The parameters are for atoms at rest. The coupling is eQVzz, for a tabulated quadrupole moment Q of −543 mb (Stone, IAEA, INDC(NDS)-0833, 2021).", "The isomer shift is against InSb, from the density at the nucleus by a straight line that is fitted to measured shifts. In our tests that line put InSb itself at +0.47 mm/s, and not at zero. How well it ranks similar crystals hasn't been tested.", "Spin–orbit coupling is left out, which can move the gradients at and beside Sb. In our tests it moved some heavy elements' by next to nothing, and Bi's in Bi₂Se₃ by over half.", "The remaining notes are on the crystal's structure and ground state.", "A real form can lie above another if it is made at high pressure or temperature. DFT can also misrank two forms, as r²SCAN puts rutile above anatase, and hcp Co above bcc.", "The gap in r²SCAN is typically 20 to 30% too narrow, by our tests."], "structure": {"cell": {"a": 5.67, "b": 5.983, "c": 10.044, "beta": 124.72}, "sites": [["Ca", "4e", 0.2499, 0.0489, 0.7371], ["La", "2a", 0, 0, 0], ["Sb", "2d", 0.5, 0, 0.5], ["O", "4e", 0.155, 0.0755, 0.278], ["O", "4e", 0.2555, 0.6709, 0.0462], ["O", "4e", 0.419, 0.2248, 0.0838]], "relaxed_in": "r²SCAN", "starting_structure": "a calculated one from the Materials Project"}, "values": {"sites": {"Sb": {"isomer_shift_mm_per_s": 8.09, "quadrupole_coupling_mm_per_s": 1.21, "Vzz_1e21_V_per_m2": -2.75, "asymmetry": 0.79, "Vzz_axis": "towards a neighbouring O"}}}, "ground_state": {"method": "r²SCAN", "program": "dft", "energy_above_hull_meV_per_atom": 64, "magnetic_order": "none"}, "notes_on_the_results": {"notes": ["By Löwdin's projections, Sb's valence shell holds 0.98 s and 1.80 p electrons, of which the p orbital along the axis of Vzz holds 0.60 electrons, and the two across it 0.60 each on average. These counts move charge from anions to cations, so they compare only between sites with like neighbours, and to about 0.03 electron. So small an imbalance says little about the gradient. In a few test crystals an s electron was worth about −19 mm/s of shift, and a p electron +1.", "The remaining notes are on the crystal's structure and ground state.", "The crystal lies 64 meV per atom above another structure of this formula, one from the Materials Project in space group Pc."]}, "run_times": {"this_property": ["r²SCAN single point with electric field gradients (20 atoms, 140 k-points): 16 s on 16 vCPUs (AMD EPYC).", "r²SCAN single point (20 atoms, 140 k-points): 18 s on 16 vCPUs (AMD EPYC).", "Together these used 9.1 vCPU-minutes."]}}